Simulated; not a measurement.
{"formula": "Na3PrY2Te6", "space_group": "C2/m", "property": "refractive index and optical absorption", "method": {"name": "r²SCAN+rVV10 by independent particles, moved to HSE06's gap, without excitons, local fields, phonons or spin–orbit coupling", "program": "our DFT code", "known_error": "We have no test with 4f electrons held in the core, and in our tests on 54 other crystals with direct gaps over 1.2 eV, it missed the refractive index measured below the gap by 3% on average."}, "notes": ["If p, d or f levels of Te form a band edge, spin–orbit coupling mixes them, which can brighten a weak or forbidden transition, though not one that parity forbids. The 4f electrons of Pr are held in the core, so every transition from or to them is missing, and the real crystal can absorb light below these onsets.", "The onsets share the error of HSE06's gap. In our tests on six semiconductors with 4f electrons in the core, HSE06's gap was narrower than the measured one, mostly an edge of absorption, by 0.35 eV on average and by up to 0.6.", "Coordinates of k are in the reciprocal axes of the conventional cell.", "The remaining notes are on the crystal's structure and ground state.", "Pr is calculated as trivalent, with its 4f electrons held in the core, so their moment and levels are left out. Its PAW file is pslibrary's, regenerated with an added f projector that was set by agreement with VASP.", "The gap in r²SCAN+rVV10 is typically 20 to 30% too narrow, by our tests.", "With spin–orbit coupling a gap in r²SCAN+rVV10 is usually too narrow, so it needn't be nearer the real one than the gap without.", "The ground state's values with spin–orbit coupling are our DFT code's without it, plus the changes that VASP finds in r²SCAN, since our DFT code can't add it with our PAW files that hold 4f electrons in the core."], "caution": "Some of these results are doubtful; see the notes after them.", "structure": {"cell": {"a": 7.705, "b": 13.348, "c": 7.866, "beta": 109.07}, "sites": [["Na", "2a", 0, 0, 0], ["Na", "4g", 0, 0.3363, 0], ["Pr", "2d", 0, 0.5, 0.5], ["Y", "4h", 0, 0.167, 0.5], ["Te", "4i", 0.2371, 0, 0.7386], ["Te", "8j", 0.2509, 0.3289, 0.7388]], "relaxed_in": "r²SCAN+rVV10", "starting_structure": "a calculated one from the Alexandria database"}, "values": {"refractive_index_at_long_wavelengths": 2.61, "electronic_permittivity": 6.82, "refractive_index_at_589_nm": 2.96, "refractive_index_at_589_nm_by_polarisation": {"perpendicular to the ab plane": 2.75, "along b": 3.05, "along a": 3.05}, "birefringence_at_long_wavelengths": 0.163, "birefringence_at_589_nm": 0.298, "abbe_number": null, "onset_of_direct_absorption_at_1_per_μm_eV": 2.79, "onset_above_band_gap_eV": 1.0, "onset_of_direct_absorption_at_10_per_μm_eV": 2.88, "direct_absorption_at_589_nm_per_μm": 0, "efficiency_of_an_ideal_solar_cell_0.5_μm_thick_by_direct_absorption_percent": 5.1}, "ground_state": {"method": "r²SCAN+rVV10", "program": "our DFT code", "energy_above_hull_meV_per_atom": 3, "magnetic_order_without_4f_moments": "none"}, "notes_on_the_results": {"notes": ["Every transition is moved up by 0.38 eV, which makes the least direct gap 2.39 eV, as in HSE06. The band gap in HSE06 is 1.79 eV, and without phonons nothing is absorbed between the two.", "The transition across r²SCAN+rVV10's least direct gap, at a point near k = (0, 0.78, 0), is forbidden or nearly so: its Kane energy 2|p|²/m is under 0.01 eV. The first transition at that point whose mean Kane energy is 1 eV or more lies 0.66 eV higher.", "Direct absorption that is under 1 per μm, but can still matter in a thick piece, begins at the least direct gap of 2.39 eV.", "The polarisations' onsets lie close together: their spread, from where one reaches 1 per μm to where all do, is 0.06 eV.", "Up to 9 eV, the mean ε₂, smoothed by 0.1 eV, has peaks of 15 at 3.1 eV and 11 at 5.2 eV.", "The mean index rises by 0.4493 from 656 to 486 nm, for an Abbe number of 4.4, which doesn't count, since the crystal absorbs at or near those wavelengths.", "Sunlight (AM1.5G) offers 20.0 mA/cm² above the band gap of 1.79 eV, of which a film 500 nm thick on a mirror, with no reflection at its front, absorbs 3.8 by direct transitions. With only the radiative loss of a perfect absorber with that gap, a film's efficiency would be 5.1%. With so indirect a gap a real film also absorbs with a phonon's help, as silicon does, and could be far more efficient.", "Spin–orbit coupling, which is left out, narrows the least direct gap by an estimated 0.13 eV, and may move the onsets by as much.", "The remaining notes are on the crystal's structure and ground state.", "The ground state's band edges weren't searched for again with spin–orbit coupling, so its gap with that may be too wide."]}, "run_times": {"this_property": ["Our DFT code, HSE06 single point with band energies (12 atoms, 36 k-points, bands at 5 k-points): 3.4 min on 16 vCPUs (Intel Xeon).", "Our DFT code, r²SCAN+rVV10 single point with independent-particle optics (12 atoms, 45 k-points, 160 bands, k·p interpolation between the k-points): 66 s on 4 vCPUs (AMD EPYC).", "Our DFT code, r²SCAN+rVV10 single point with independent-particle optics (12 atoms, 45 k-points, 1 k-point for the optics, 39 empty bands): 23 s on 4 vCPUs (AMD EPYC).", "Together these used 60 vCPU-minutes."]}}